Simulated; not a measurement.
{"formula": "AgSe3I", "space_group": "Pmna", "property": "band gap", "method": {"name": "HSE06, without phonons or spin–orbit coupling, but for the values that name the coupling", "program": "dft", "known_error": "In our tests on 80 compounds of Cu or Ag, HSE06 missed the measured gap by 0.35 eV on average, and was usually too narrow."}, "notes": ["HSE06's band edges were sought on its k-mesh, at points where the ground state's bands lie at or near their edges, and where its own levels pointed to a narrower gap. So a place that symmetry doesn't fix is usually taken from those bands, and is only rough.", "The change that spin–orbit coupling makes to the gap is from HSE06 made self-consistent with it.", "Coordinates of k are in the reciprocal axes of the conventional cell."], "values": {"band_gap_eV": 2.21, "gap_type": "indirect, but nearly direct", "valence_top_at": "zone-boundary point k = (0.5, 0.5, 0)", "conduction_bottom_at": "near k = (0.48, 0.09, 0.43)", "least_direct_gap_eV": 2.22, "least_direct_gap_at": "zone-boundary point k = (0.5, 0.5, 0)", "band_gap_with_spin_orbit_eV": 2.14, "least_direct_gap_with_spin_orbit_eV": 2.16}, "structure": {"cell": {"a": 14.941, "b": 4.618, "c": 8.26}, "sites": [["Ag", "4g", 0.25, 0.3061, 0.25], ["Se", "4h", 0, 0.3992, 0.2376], ["Se", "8i", 0.1194, 0.3698, 0.6263], ["I", "4e", 0.162, 0, 0]], "relaxed_in": "r²SCAN+rVV10", "starting_structure": "a calculated one from the Materials Project"}, "ground_state": {"method": "r²SCAN+rVV10", "program": "dft", "energy_above_hull_meV_per_atom": 0, "band_gap_eV": 1.56, "band_gap_with_spin_orbit_eV": 1.51, "magnetic_order": "none"}, "run_times": {"this_property": ["HSE06 single point with band energies (20 atoms, 20 k-points, bands at 9 k-points): 49 s on 32 vCPUs (Intel Xeon).", "HSE06 single point with band energies (20 atoms, 6 k-points, bands at 2 k-points): 13 s on 16 vCPUs (AMD EPYC).", "HSE06+SOC single point with band energies (20 atoms, 6 k-points, bands at 2 k-points): 4.8 min on 32 vCPUs (Intel Xeon).", "Together these used 3.0 vCPU-hours."]}}